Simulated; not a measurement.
{"formula": "MgRhGa", "space_group": "P-6m2", "property": "electric field gradients and quadrupole couplings", "method": {"name": "r²SCAN", "program": "dft", "known_error": "In our tests on 74 crystals, 83 quadrupole couplings of various elements lay typically 10% from the measured ones, and within 25% four times in five, though small ones can be far off."}, "notes": ["The gradients are for atoms at rest. Vzz is the tensor's principal value of largest size. A coupling is the size of eQVzz/h, for the isotope's tabulated quadrupole moment Q (Stone, IAEA, INDC(NDS)-0833, 2021)."], "caution": "Some of these results are doubtful; see the notes after them.", "values": {"sites": {"Mg": {"Vzz_1e21_V_per_m2": 0.32, "asymmetry": 0.0, "isotope": "25Mg", "quadrupole_coupling_size_MHz": 1.52, "highest_NQR_line_MHz": 0.456}, "Rh": {"Vzz_1e21_V_per_m2": -4.31, "asymmetry": 0.0}, "Ga": {"Vzz_1e21_V_per_m2": 13.8, "asymmetry": 0.0, "Vzz_axis": "along c", "isotope": "69Ga", "quadrupole_coupling_size_MHz": 56.9, "highest_NQR_line_MHz": 28.5}}}, "structure": {"cell": {"a": 4.25, "c": 3.03}, "sites": [["Mg", "1a", 0, 0, 0], ["Rh", "1d", "1/3", "2/3", 0.5], ["Ga", "1f", "2/3", "1/3", 0.5]], "relaxed_in": "r²SCAN", "starting_structure": "a calculated one from the Alexandria database"}, "ground_state": {"method": "r²SCAN", "program": "dft", "energy_above_hull_meV_per_atom": 64, "magnetic_order": "none"}, "notes_on_the_results": {"notes": ["By Löwdin's projections, Ga's p orbital along the axis of Vzz holds 0.70 electrons, and the two across it 0.94 each on average. These counts move charge from anions to cations, so they compare only between sites with like neighbours, and to about 0.03 electron. In our tests such counts followed large changes of a gradient, but not always those of about 10%.", "At Mg and Rh, a coarser mesh of k-points may change the gradient by up to a quarter, or by 0.04 × 10²¹ V/m² where it is small."]}, "run_times": {"this_property": ["r²SCAN single point with electric field gradients (3 atoms, 25,012 k-points): 15 s on 16 vCPUs (AMD EPYC).", "r²SCAN single point with electric field gradients (3 atoms, 9,747 k-points): 19 s on 4 vCPUs (AMD EPYC).", "r²SCAN single point (3 atoms, 5,632 k-points): 22 s on 4 vCPUs (AMD EPYC).", "Together these used 6.7 vCPU-minutes."]}}